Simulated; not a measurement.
{"material": "amorphous B₆₇Si₃₃ at 2.171 g/cm³", "family": "covalent amorphous films", "design": {"base": "B", "second": "Si", "second_percent": 33, "third": null, "third_percent": 0, "fourth": null, "fourth_percent": 0, "packing": 91}, "nominal_atomic_percent": {"B": 67.0, "Si": 33.0}, "method": "Learned potentials (NEPs) cooled 6 melts of about 100 atoms (starting temperature 2200 to 2400 K) at 4.8 to 5.3 K/ps, at the design's density. Of several coolings of each, the amorphous one of lowest energy was annealed by the learned potential PET-MAD. The amorphous ones were 6 from NEP89. r²SCAN+rVV10 then relaxed each glass's atoms at 0 K. Springs hindered gas molecules from forming while it was hot, and where there is Si they also hinder any O from bonding to C or H. The density is an input. So fast a quench leaves far more dangling bonds than a real film has, and the composition may really crystallise or unmix. VASP then calculated the cells in r²SCAN+rVV10 at one k-point, without spin. A cell counts as relaxed if no force is over 0.15 eV/Å. A learned potential proposes how the ions follow a strain or a field, and directions in which it slides are pinned. That can leave one cell's modulus a fifth too high. The moduli are Voigt's averages, an upper bound. Neighbours are counted within 0.4 Å of the sum of their covalent radii but not across four-membered rings, and their means are over the atoms other than hydrogen. The mean bond length averages each kind of bond's median, and leaves out bonds to hydrogen. The formation energy is from the elements' crystals and molecules, whose runs had their own cutoff and k-meshes, with no correction. The electrons' responses are plain r²SCAN's. The spectrum is of independent electrons on a finer mesh, with the empty bands raised by HSE06's shift. The index is at 633 nm, from ε∞ in a finite field, with that spectrum's dispersion. A defect's absorption can pull a cell's index below √ε∞.", "check_against_measurements": {"summary": "Against measurements on deposited films, at their measured densities, this method's mean error, and its root-mean-square error in a change, were: Young's modulus 15% high and 31% (9 cases, and 4 with no value); index 31% high and 76% (10 cases, and 7 with no value); dielectric constant κ 4% low and 23% (13 cases, and 1 with no value). Over amorphous materials of all sorts, they were 1% high and 2% for 50 bond lengths, and 1% high and 13% for 53 coordination numbers. The index did no better than predicting no change. No formation energy or thermal conductivity was compared.", "properties": {"Young's modulus": {"bar": "missed, with an error in a change of 31%, against a bar of 22% and 143% for predicting no change", "least_change_taken_as_resolved": "37%"}, "dielectric constant κ": {"bar": "missed, with an error in a change of 23%, against a bar of 15% and 40% for predicting no change", "least_change_taken_as_resolved": "27%"}, "mean bond length": {"bar": "missed, with an error in a change of 2.7% among films, against a bar of 2% and 22% for predicting no change", "least_change_taken_as_resolved": "4%"}, "mean coordination number": {"bar": "missed, with an error in a change of 13% (15% among films), against a bar of 10% and 69% for predicting no change", "least_change_taken_as_resolved": "17%"}}, "failed": {"refractive index": "an error in a change of 76%, against a bar of 3.5% and 18% for predicting no change"}}, "caution": "Some of these results are doubtful; see the notes after them.", "density_g_per_cm3": {"mean": 2.171, "standard_error": 0.0, "cells": 6}, "youngs_modulus_gpa": {"mean": 161.005, "standard_error": 5.305, "cells": 4}, "mean_coordination": {"mean": 5.133, "standard_error": 0.042, "cells": 6}, "mean_bond_length_angstrom": {"mean": 1.952, "standard_error": 0.005, "cells": 6}, "formation_energy_ev_per_atom": {"mean": 0.308, "standard_error": 0.016, "cells": 6}, "pressure_gpa": {"mean": -4.666, "standard_error": 1.075, "cells": 6}, "reuss_lower_bound_on_youngs_modulus_gpa": 153.259, "neighbours": {"B": {"B": {"number": 4.284, "median_distance_angstrom": 1.798}, "Si": {"number": 1.316, "median_distance_angstrom": 2.076}}, "Si": {"B": {"number": 2.672, "median_distance_angstrom": 2.076}, "Si": {"number": 1.515, "median_distance_angstrom": 2.402}}}, "notes_on_the_results": {"remarks": ["Cell 1 gave no response to a field. Its gap in r²SCAN is under 0.25 eV, which is too narrow for a finite field.", "Cell 2 gave no response to a field. Its gap in r²SCAN is under 0.25 eV, which is too narrow for a finite field.", "Cell 3 gave no response to a field. Its gap in r²SCAN is under 0.25 eV, which is too narrow for a finite field.", "Cell 4 gave no elastic constants. The learned potential, which proposes the ions' moves, kept sliding into other minima.", "Cell 6 gave no elastic constants. The learned potential, which proposes the ions' moves, kept sliding into other minima.", "Cell 4's response to a field is kept, but is doubtful. Its gap in r²SCAN is under 0.25 eV on the spectrum's finer mesh, and defect levels often inflate such a cell's ε∞, which here is 13.8.", "HSE06's highest filled and lowest empty levels at Γ, which may be a defect's, lie 0.34, 0.36, 0.39, 0.45 eV apart in the cells. It puts the six levels on each side of the gap 0.38 eV further apart, on average, than r²SCAN does."]}, "run_times": ["melt and quenches on learned NEPs in LAMMPS, and an anneal on PET-MAD-S 1.6, 6 runs (99 to 101 atoms): 4,663 to 5,884 s each on 4 vCPUs (AMD EPYC).", "r²SCAN+rVV10 relaxation in VASP, 6 runs (99 to 101 atoms): 346 to 851 s each on 16 vCPUs (AMD EPYC, Intel Xeon).", "r²SCAN response to a field in VASP, with no result, 3 runs: 25 to 53 s each on 16 vCPUs (AMD EPYC, Intel Xeon).", "r²SCAN+rVV10 elastic constants in VASP, 4 runs (99 to 101 atoms): 609 to 833 s each on 16 vCPUs (AMD EPYC, Intel Xeon).", "HSE06 levels in VASP, 4 runs (99 to 101 atoms): 45 to 54 s each on 16 vCPUs (AMD EPYC, Intel Xeon).", "r²SCAN optical spectrum in VASP, 4 runs (99 to 101 atoms): 184 to 223 s each on 16 vCPUs (AMD EPYC, Intel Xeon).", "r²SCAN response to a field in VASP (101 atoms): 1,045 s on 16 vCPUs (AMD EPYC).", "r²SCAN+rVV10 force constants in VASP (101 atoms): 621 s on 16 vCPUs (AMD EPYC).", "r²SCAN+rVV10 elastic constants in VASP, with no result, 2 runs: 308 to 406 s each on 16 vCPUs (AMD EPYC, Intel Xeon)."]}